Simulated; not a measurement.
{"formula": "AgCo(SO4)2", "space_group": "P-1", "property": "phonon spectrum", "method": {"name": "harmonic phonons by finite displacements in r²SCAN+U", "program": "Our DFT code for the forces and phonopy 4.13 for the interpolation, with our own scripts for the force constants and sums", "known_error": "In our tests of r²SCAN, 11 of 136 crystals with a measured structure had an imaginary mode, and in 7 crystals whose lowest mode was at 20i to 73i cm⁻¹, VASP's lay within 9 cm⁻¹ of it."}, "notes": ["The force constants are from frozen waves at 8 distinct wavevectors, on a superlattice that is at least 9 Å across.", "The LO–TO splitting is from Born charges and ε∞ found by perturbation theory in our DFT code with PBEsol+U, on the crystal as relaxed in PBEsol+U, with a U of 3.32 eV on Co, so the longitudinal modes and the highest frequency are less sure than the rest.", "The zone's boundary is listed only where a wave doubles the cell.", "A negative frequency is an imaginary one.", "Wavevectors q are in the reciprocal axes of the conventional cell.", "The remaining notes are on the crystal's structure and ground state.", "The crystal's structure is within 0.1 Å of space group R-3.", "In our tests on oxides, the gap in r²SCAN with a U missed measured ones by 0.5 eV on average, and was about as often too wide as too narrow.", "r²SCAN+U can choose the wrong magnetic order, or give one to a crystal that really has none.", "With a U, an order of the d orbitals can distort a crystal far more than it really does."], "caution": "Some of these results are doubtful; see the notes after them.", "values": {"has_imaginary_modes": true, "most_imaginary_frequency_cm-1": -67, "most_imaginary_at": "q = (0, 1/2, 1/2)", "highest_frequency_cm-1": 1227, "optical_frequencies_at_gamma_cm-1": [34, 46, 54, 111, 114, 126, 140, 145, 187, 214, 224, 248, 251, 338, 383, 437, 444, 450, 453, 554, 571, 606, 620, 631, 633, 918, 977, 1003, 1010, 1026, 1033, 1152, 1226], "frequencies_at_zone_boundary_cm-1": {"q = (0, 1/2, 1/2)": [-67, -17, 37, 39, 60, 118, 130, 153, 154, 163, 195, 206, 224, 231, 239, 249, 286, 368, 432, 440, 446, 465, 546, 561, 620, 630, 638, 640, 913, 990, 993, 1011, 1050, 1134, 1178, 1183], "q = (1/2, 1/2, 1/2)": [-28, 33, 43, 55, 64, 110, 122, 152, 167, 174, 202, 211, 218, 225, 242, 268, 274, 361, 432, 447, 453, 468, 553, 560, 618, 635, 635, 642, 972, 982, 1012, 1013, 1059, 1132, 1174, 1183], "q = (1/2, 0, 0)": [-26, 33, 42, 56, 65, 119, 120, 154, 157, 163, 205, 208, 218, 236, 253, 256, 278, 362, 437, 448, 449, 464, 549, 561, 618, 633, 634, 643, 979, 989, 1014, 1015, 1051, 1114, 1175, 1181], "q = (0, 0, 1/2)": [29, 37, 50, 53, 56, 62, 78, 100, 118, 146, 161, 168, 208, 231, 254, 261, 338, 403, 444, 445, 447, 450, 571, 573, 605, 620, 631, 633, 918, 982, 1009, 1009, 1026, 1033, 1223, 1224], "q = (1/2, 0, 1/2)": [31, 38, 50, 69, 105, 134, 137, 143, 147, 171, 183, 202, 215, 233, 245, 264, 275, 361, 443, 447, 448, 458, 553, 560, 620, 630, 633, 649, 983, 983, 1013, 1016, 1053, 1129, 1164, 1178], "q = (1/2, 1/2, 0)": [32, 36, 51, 71, 105, 123, 138, 147, 150, 174, 194, 203, 214, 226, 244, 264, 268, 361, 443, 445, 450, 463, 555, 559, 618, 631, 637, 646, 977, 981, 1012, 1013, 1062, 1151, 1163, 1177], "q = (0, 1/2, 0)": [36, 39, 51, 71, 107, 132, 137, 144, 145, 153, 171, 200, 212, 225, 234, 256, 283, 370, 433, 445, 446, 459, 548, 560, 622, 625, 639, 645, 913, 991, 995, 1011, 1050, 1148, 1167, 1180]}, "dispersion_cm-1": null, "density_of_states": {"bin_width_cm-1": 100, "percent_of_modes": [14, 18, 12, 5, 11, 6, 11, 0, 0, 6, 8, 7, 1], "percent_imaginary": 1.0}, "mean_frequency_cm-1": null, "zero_point_energy_meV_per_atom": null, "vibrational_entropy_J_per_K_mol_atoms": null, "isochoric_heat_capacity_J_per_K_mol_atoms": null}, "structure": {"cell": {"a": 4.674, "b": 4.717, "c": 7.769, "alpha": 90.38, "beta": 107.23, "gamma": 119.66}, "sites": [["Ag", "1a", 0, 0, 0], ["Co", "1g", 0, 0.5, 0.5], ["S", "2i", 0.4884, 0.2404, 0.7324], ["O", "2i", 0.1567, 0.2408, 0.6627], ["O", "2i", 0.2464, 0.4955, 0.3357], ["O", "2i", 0.3793, 0.6929, 0.068], ["O", "2i", 0.4261, 0.9133, 0.663]], "relaxed_in": "r²SCAN+U (U = 2.3 eV on Co)", "starting_structure": "a calculated one from the Alexandria database"}, "ground_state": {"method": "r²SCAN+U", "program": "our DFT code", "energy_above_hull_meV_per_atom": 46, "magnetic_order": "antiferromagnetic"}, "notes_on_the_results": {"notes": ["There are imaginary modes at 3 of the 8 wavevectors that were calculated. The lowest calculated mode is 67i cm⁻¹ at q = (0, 1/2, 1/2). It has 92% of its kinetic energy on O. O moves furthest. So the crystal would distort at 0 K, unless zero-point motion prevents it. Heat can make such a structure stable, which harmonic phonons can't show.", "The optical frequencies at Γ are without the shift of the longitudinal modes, which takes none above the highest.", "The sums over the modes don't count as values, since they need every mode to be real. With every imaginary mode, which is 1.0% of all, taken as a real one of the same size, the sums over the zone give a mean frequency of 467 cm⁻¹, a zero-point energy of 86.9 meV per atom, and at 298 K an entropy of 21.3 and a heat capacity of 16.6 J/(K·mol of atoms). The lowest gap in the spectrum runs from 403 to 432 cm⁻¹.", "The forces are those of its calculated antiferromagnetic order at 0 K.", "Its d or f orbitals are ordered, and how its modes split depends on which of their states the search found.", "The remaining notes are on the crystal's structure and ground state.", "The crystal's relaxation began in space group R-3 with 12 atoms in the primitive cell, and didn't keep that symmetry.", "Another structure of this formula, one built by analogy with a form of AgRhS₂O₈, in space group C2/m, lies 43 meV per atom below the crystal.", "In r²SCAN+U, a start with all its Co switched from high to low spin relaxes to about 125 meV per switched Co above the ground state. The balance between spin states depends strongly on the U, so the real crystal may be in another."]}, "run_times": {"this_property": ["Our DFT code, r²SCAN+U single point, 178 runs (spin-polarised): from 52 s (24 atoms, 240 k-points) to 8.2 min (48 atoms, 120 k-points) on 16 vCPUs, summing to 11 h.", "Our DFT code, PBEsol+U single point, 4 runs (24 atoms, spin-polarised): from 14 s (16 k-points, light settings) to 24 s (36 k-points) on 4 vCPUs (AMD EPYC), summing to 76 s.", "Our DFT code, PBEsol+U single point (24 atoms, 128 k-points, spin-polarised): 28 s on 16 vCPUs (AMD EPYC).", "Our DFT code, PBEsol+U search for the lowest filling of the orbitals, 2 runs (24 atoms, 12 k-points, spin-polarised, light settings): 14 to 45 s each on 4 vCPUs (AMD EPYC).", "Our DFT code, PBEsol+U relaxation, 2 runs (24 atoms, spin-polarised): 36 s (128 k-points, 2 steps) and 66 s (72 k-points, 10 steps) on 16 vCPUs (AMD EPYC).", "Our DFT code, PBEsol+U single point with band energies, 2 runs (24 atoms, 128 k-points, spin-polarised): 35 s (bands at 52 k-points) and 61 s (bands at 250 k-points) on 16 vCPUs (AMD EPYC).", "Our DFT code, PBEsol+U DFPT permittivity and Born charges with their ground state (24 atoms, 128 k-points, further k-points of its own for the field's response, spin-polarised): 9.7 min on 16 vCPUs (AMD EPYC).", "phonopy, phonon spectrum and thermal properties from given force constants (12 atoms): 20 s on 4 vCPUs (Intel Xeon).", "phonopy, phonon density of states from given force constants (12 atoms): 9 s on 4 vCPUs (Intel Xeon).", "phonopy, phonon dispersion from given force constants (12 atoms): 1 s on 4 vCPUs (Intel Xeon).", "Together these used 178 vCPU-hours."]}}